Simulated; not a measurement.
{"material": "amorphous Co₆₈Nb₁₈Sc₁₄", "nominal_atomic_percent": {"Co": 68.0, "Nb": 18.0, "Sc": 14.0}, "how_its_cells_were_made": "The learned potential PET-OMat-S 1.0 cooled 4 melts of about 100 atoms (starting temperature 1700 to 1800 K) at 13 to 15 K/ps, with its pressure corrected to DFT's, to 45% of their starting temperature, and then to 300 K in a few ps. VASP, in r²SCAN at one k-point, with collinear spin from a ferromagnetic start, then relaxed each glass's atoms and volume at 0 K. So fast a quench leaves more disorder than a real glass has, and the composition may really crystallise or unmix.", "cell": "Number 4 of 4. One cell's values scatter about the glass's.", "atoms_in_the_cell": {"Co": 68, "Nb": 18, "Sc": 14}, "structure": {"method": "A learned potential's quench, relaxed in r²SCAN by VASP.", "cubic_cell_side_angstrom": 11.038, "positions_angstrom": {"Co": [[5.95, 8.01, 7.62], [8.24, 4.08, 8.81], [5.91, 2.82, 6.83], [7.84, 8.55, 2.61], [6.05, 6.32, 5.52], [1.44, 9.89, 8.56], [9.04, 3.4, 4.03], [9.92, 8.09, 4.07], [1.85, 3.26, 10.27], [7.8, 1.74, 5.25], [5.67, 2.95, 0.83], [1.25, 2.53, 5.48], [9.65, 0.48, 0.25], [5.05, 1.07, 8.57], [2.27, 7.76, 8.49], [0.36, 0.82, 7.45], [2.72, 10.83, 1.23], [1.05, 9.04, 2.34], [10.29, 5.1, 7.76], [11.02, 5.4, 3.24], [9.07, 0.31, 7.01], [6.56, 3.8, 4.38], [9.81, 2.67, 6.69], [0.9, 6.63, 6.89], [8.49, 5.97, 11.02], [3.77, 10.6, 10.09], [4.37, 8.35, 9.52], [0.34, 2.86, 3.06], [2.39, 6.47, 2.16], [7.75, 0.4, 9.43], [4.23, 10.67, 5.27], [0.59, 0.5, 2.01], [5.86, 0.82, 10.81], [1.84, 5.97, 10.8], [4.97, 8.53, 5.49], [3.65, 6.52, 4.57], [9.9, 1.95, 9.1], [7.5, 11.0, 1.13], [9.65, 6.84, 6.2], [6.11, 9.85, 9.37], [5.81, 7.71, 3.42], [2.2, 2.22, 1.49], [10.91, 2.48, 0.71], [4.65, 4.35, 5.58], [8.14, 9.04, 8.22], [4.4, 6.94, 0.93], [3.79, 1.87, 10.68], [5.34, 1.6, 4.72], [2.69, 1.17, 8.42], [0.01, 9.6, 0.32], [6.14, 2.89, 9.39], [1.89, 11.01, 6.12], [0.72, 9.91, 4.35], [5.94, 5.35, 8.0], [6.86, 6.9, 1.35], [4.0, 6.14, 9.71], [6.41, 7.44, 9.95], [1.04, 4.51, 1.38], [7.77, 2.06, 7.83], [2.4, 4.7, 6.26], [9.36, 1.59, 2.4], [2.42, 8.63, 5.97], [8.72, 10.41, 4.88], [7.41, 4.51, 1.84], [9.66, 4.16, 1.79], [4.41, 2.95, 3.09], [4.71, 0.79, 1.86], [1.78, 5.38, 8.65]], "Nb": [[7.68, 8.25, 5.63], [8.21, 6.56, 8.46], [6.97, 2.13, 2.69], [6.18, 5.05, 10.62], [10.01, 10.38, 9.14], [1.17, 7.16, 4.44], [8.32, 8.78, 10.96], [3.9, 3.79, 8.6], [3.48, 2.09, 6.32], [2.42, 4.24, 3.76], [5.51, 9.27, 0.84], [10.52, 1.13, 4.76], [3.83, 9.88, 7.61], [10.93, 4.57, 5.41], [3.85, 6.57, 7.08], [5.26, 5.35, 2.95], [1.03, 3.16, 7.89], [9.66, 10.1, 2.49]], "Sc": [[3.47, 8.89, 3.2], [7.91, 4.49, 6.31], [2.55, 0.99, 3.72], [10.52, 4.58, 10.22], [10.51, 7.12, 1.47], [1.19, 0.75, 10.34], [10.89, 7.51, 9.33], [3.58, 4.32, 0.77], [10.71, 9.21, 6.54], [2.35, 8.49, 0.11], [6.49, 10.91, 6.74], [8.2, 2.64, 11.0], [8.31, 6.03, 3.66], [6.34, 10.37, 3.63]]}}, "density": {"method": "The volume that VASP's r²SCAN gave after the learned potential's quench.", "known_error": "Against 31 measured amorphous metals it was 3% high on average, and its root-mean-square error in a change was 9%.", "g_per_cm3": 7.79}}